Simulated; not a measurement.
{"formula": "MgMn2(PO4)2", "space_group": "P-1", "property": "lattice thermal conductivity", "of": {"temperature_K": 600}, "method": {"name": "the phonons' Boltzmann equation with three-phonon, four-phonon and isotope scattering but none by spins, and wave-like tunnelling between branches, on forces from r²SCAN+U", "program": "The DFT code, phono3py 4.13 and FourPhonon 1.3, with our own scripts for the force constants", "known_error": "In our test of r²SCAN near 300 K on 7 crystals with such strongly damped phonons, it was typically a factor of 1.4 from the measured value, and mostly too low. None of those was a metal or a magnet, or held hydrogen."}, "notes": ["The crystal is taken as perfectly ordered, and any mixing of its elements on one kind of site, as in a solid solution, would usually lower the conductivity, and greatly if their masses differ widely.", "The conductivity is a mean over directions, for the perfect lattice as it is at 0 K, whether or not that survives to this temperature.", "The force constants were fitted to the forces in 70 randomly displaced supercells, with Born charges found by perturbation theory with PBEsol+U, on the crystal as relaxed in that, with a U of 3.9 eV on Mn.", "The forces are those of the antiferromagnetic state that was calculated, at 0 K. Heat that the spins carry is left out, and so is their scattering of phonons. That scattering would lower the lattice's part, above all where the spins are disordered. In our test at 300 K, MnF₂, MnO and MnTe, and NiO and Fe₂O₃ with a U, came out at 0.7 to 1.4 times their measured conductivities, but Cr₂O₃ at 3.4 times.", "The strongest bonds set the cubic forces' share, which says little of a loosely held atom.", "The carriers' medians are weighted by the heat that each mode carries, and that of the free path needn't be the product of the other two. These medians follow whichever modes still carry the heat, so more scattering can raise them.", "Branches are counted from the lowest at each wavevector.", "The phonons' mesh has 693 wavevectors, and a listed mode's share of the heat is that of all its equivalent wavevectors together. The modes nearest Γ also stand for the longer waves that the mesh misses, so their shares, and those of the lowest frequencies, depend on the mesh. The four-phonon rates are sampled at random, so the lifetime and share of a mode that is scattered mostly that way can be far off.", "Tunnelling between branches is in the conductivity, and is left out of the shares of the heat and of the medians.", "An element's sites are numbered in the order in which the structure lists them.", "The heat capacity and the diffusivity too are the vibrations' alone.", "Wavevectors q are in the reciprocal axes of the conventional cell.", "The remaining notes are on the crystal's structure and ground state.", "In our tests on oxides of divalent Mn or Ni, the gap in r²SCAN with a U was mostly too narrow, by up to 1.8 eV.", "r²SCAN+U can choose the wrong magnetic order, or give one to a crystal that really has none."], "caution": "Some of these results are doubtful; see the notes after them.", "values": {"conductivity_W_per_m_K": 2.4, "conductivity_by_axis_W_per_m_K": {"a": 2.5, "b": 2.5, "c": 2.1}, "principal_conductivities_W_per_m_K": [1.9, 2.4, 2.9], "isotopically_pure_conductivity_W_per_m_K": 2.4, "conductivity_in_100_nm_grains_W_per_m_K": 2.1, "conductivity_by_axis_within_one_100_nm_grain_W_per_m_K": {"a": 2.1, "b": 2.1, "c": 1.9}, "frequency_below_which_heat_is_carried_in_100_nm_grains_cm-1": {"50%": 76, "90%": 295}, "percent_of_heat_by_the_lowest_three_branches_in_100_nm_grains": 73, "lattice_thermal_diffusivity_mm2_per_s": 0.8, "isochoric_heat_capacity_MJ_per_m3_K": 3.0, "heat_carriers": {"median_free_path_nm": 10, "median_speed_km_per_s": 3.3, "median_lifetime_ps": 2.8, "percent_of_heat_capacity_that_carries_half_the_heat": 0.68}, "frequency_below_which_heat_is_carried_cm-1": {"50%": 67, "90%": 241}, "percent_of_heat_by_frequency_cm-1": {"0 to 100": 71, "100 to 200": 17, "200 to 300": 4, "300 to 400": 1, "400 to 500": 1, "500 to 600": 1, "over 600": 5}, "percent_of_heat_by_branch": {"1": 30, "2": 25, "3": 23, "4": 3, "5": 3, "6": 1, "7 to 39": 15}, "modes_that_carry_the_most_heat": [{"branch": 1, "at": "q = (0, 1/9, 0)", "equivalent_wavevectors": 2, "frequency_cm-1": 20, "speed_km_per_s": 3.4, "lifetime_ps": 38, "percent_of_heat": 3.1}, {"branch": 3, "at": "q = (0, 1/9, 0)", "equivalent_wavevectors": 2, "frequency_cm-1": 43, "speed_km_per_s": 6.1, "lifetime_ps": 9.3, "percent_of_heat": 2.5}, {"branch": 3, "at": "q = (1/11, 0, 0)", "equivalent_wavevectors": 2, "frequency_cm-1": 45, "speed_km_per_s": 6.6, "lifetime_ps": 7.6, "percent_of_heat": 2.2}, {"branch": 2, "at": "q = (1/11, 1/9, 0)", "equivalent_wavevectors": 2, "frequency_cm-1": 28, "speed_km_per_s": 3.7, "lifetime_ps": 22, "percent_of_heat": 2.2}, {"branch": 3, "at": "q = (0, 0, 1/7)", "equivalent_wavevectors": 2, "frequency_cm-1": 52, "speed_km_per_s": 6.6, "lifetime_ps": 5.6, "percent_of_heat": 2.1}, {"branch": 1, "at": "q = (0, 0, 1/7)", "equivalent_wavevectors": 2, "frequency_cm-1": 16, "speed_km_per_s": 2.9, "lifetime_ps": 27, "percent_of_heat": 1.9}, {"branch": 1, "at": "q = (1/11, 0, 0)", "equivalent_wavevectors": 2, "frequency_cm-1": 24, "speed_km_per_s": 3.8, "lifetime_ps": 19, "percent_of_heat": 1.9}, {"branch": 3, "at": "q = (1/11, 1/9, 0)", "equivalent_wavevectors": 2, "frequency_cm-1": 51, "speed_km_per_s": 6.2, "lifetime_ps": 5.2, "percent_of_heat": 1.4}], "heat_capacity_weighted_anharmonic_linewidth_percent_of_frequency": 5.9, "cubic_forces_at_classical_thermal_displacements_percent_of_harmonic": 19, "four_phonon_percent_of_heat_carrying_phonons_scattering": 15, "tunnelling_percent_of_conductivity": 23}, "structure": {"cell": {"a": 4.767, "b": 5.532, "c": 6.329, "alpha": 89.61, "beta": 83.91, "gamma": 71.16}, "sites": [["Mg", "1a", 0, 0, 0], ["Mn", "2i", 0.2734, 0.408, 0.2976], ["P", "2i", 0.3763, 0.2118, 0.7881], ["O", "2i", 0.1938, 0.2685, 0.0097], ["O", "2i", 0.2223, 0.4193, 0.6342], ["O", "2i", 0.3093, 0.7719, 0.1966], ["O", "2i", 0.3638, 0.9474, 0.7254]], "relaxed_in": "r²SCAN+U (U = 1.7 eV on Mn)", "starting_structure": "a calculated one from the Materials Project"}, "ground_state": {"method": "r²SCAN+U", "program": "dft", "energy_above_hull_meV_per_atom": 33, "magnetic_order": "antiferromagnetic"}, "notes_on_the_results": {"notes": ["The direction of the lowest principal value lies 27° from the normal to a and b.", "The conductivity would be 18% higher without four-phonon scattering, and unchanged in the relaxation-time approximation.", "Our own correction for the longest sound waves, which phono3py's mesh samples poorly, gives 11% of the conductivity.", "The grains' walls are taken to scatter every phonon. The conductivity in grains includes 0.54 W/(m K) of tunnelling, which was calculated again with the walls' scattering added to the modes' widths. The values by axis within one grain include tunnelling.", "Tunnelling isn't calculated again for the mean values without four-phonon scattering and with one isotope of each element, but is held at 0.54 W/(m K).", "By the fitted force constants, the lowest optical mode at Γ is 100 cm⁻¹, with 52% of its kinetic energy on Mn, 34% on O (14% on O2) and 15% on P; and the lowest mode of the waves that double the cell, at q = (0, 0, 1/2), is 43 cm⁻¹, moving the atoms mostly along b, with 37% of its kinetic energy on O (11% on O1 and 10% on O3), 37% on Mn and 18% on P. A mode can be low because its atoms are heavy, so these shares needn't show which atom is held most loosely.", "At 600 K its phonons are strongly damped. Heat then also shifts their frequencies, which is left out, and can change the value by a third or more.", "A separate calculation of its harmonic spectrum, by frozen waves, found no imaginary mode at its own wavevectors.", "The remaining notes are on the crystal's structure and ground state.", "Learned potentials relaxed some other structures of this formula and put them higher, and DFT didn't calculate them, so one may still be lower."]}, "run_times": {"this_property": ["Drawing of randomly displaced supercells: 3 s on 4 vCPUs (Intel Xeon).", "r²SCAN+U single point, 74 runs (spin-polarised): from 9 s (130 atoms, 1 k-point) to 2.1 min (130 atoms, 2×2×2 k-mesh) on 16 vCPUs, summing to 43 min.", "PBEsol+U single point (26 atoms, 36 k-points, spin-polarised): 22 s on 4 vCPUs (Intel Xeon Platinum 8259CL).", "PBEsol+U single point (26 atoms, 150 k-points, spin-polarised): 3 s on one H100 GPU.", "PBEsol+U relaxation (26 atoms, 36 k-points, spin-polarised, 6 steps): 72 s on 4 vCPUs (Intel Xeon Platinum 8488C).", "PBEsol+U single point with band energies, 2 runs (26 atoms, 150 k-points, spin-polarised): 24 s (bands at 145 k-points) and 38 s (bands at 22 k-points) on 16 vCPUs.", "PBEsol+U DFPT permittivity and Born charges with their ground state (26 atoms, 36 k-points, further k-points of its own for the field's response, spin-polarised): 6 s on one H100 GPU.", "phono3py and FourPhonon, phonon Boltzmann transport with three-phonon scattering and randomly sampled four-phonon processes, after a fit of force constants to given forces (13 atoms, 693 three-phonon q-points): 12 min on 16 vCPUs (AMD EPYC).", "Together these used 15 vCPU-hours and 9 s of an H100."]}}